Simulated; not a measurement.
{"formula": "Ba4Sm4Zn3PtO15", "space_group": "P6_3mc", "property": "electric field gradients and quadrupole couplings", "method": {"name": "r²SCAN", "program": "our DFT code", "known_error": "In our tests on 74 crystals, 83 quadrupole couplings of various elements lay typically 10% from the measured ones, and within 25% four times in five, though small ones can be far off."}, "notes": ["The gradients are for atoms at rest. Vzz is the tensor's principal value of largest size. A coupling is the size of eQVzz/h, for the isotope's tabulated quadrupole moment Q (Stone, IAEA, INDC(NDS)-0833, 2021). A site's number counts its element's sites in the structure's order.", "Spin–orbit coupling is left out, which can move the gradients at and beside Pt. In our tests it moved some heavy elements' by next to nothing, and Bi's in Bi₂Se₃ by over half.", "Any hyperfine field from the 4f moments of Sm is left out.", "The remaining notes are on the crystal's structure and ground state.", "Sm is calculated as trivalent, with its 4f electrons held in the core, so their moment and levels are left out. Its PAW file is pslibrary's, regenerated with an added f projector that was set by agreement with VASP.", "Sm's empty 4f level may really lie below the conduction band, and narrow the gap.", "The gap in r²SCAN is usually too narrow, unless a real 4f level lies inside it.", "With spin–orbit coupling a gap in r²SCAN is usually too narrow, so it needn't be nearer the real one than the gap without.", "The ground state's values with spin–orbit coupling are our DFT code's without it, plus the changes that VASP finds in r²SCAN, since our DFT code can't add it with our PAW files that hold 4f electrons in the core."], "caution": "Some of these results are doubtful; see the notes after them.", "structure": {"cell": {"a": 11.676, "c": 6.721}, "sites": [["Ba", "2b", "1/3", "2/3", 0], ["Ba", "6c", 0.1722, 0.8278, 0.3172], ["Sm", "2a", 0, 0, 0.4964], ["Sm", "6c", 0.477, 0.523, 0.662], ["Zn", "6c", 0.1715, 0.8285, 0.8341], ["Pt", "2b", "1/3", "2/3", 0.4771], ["O", "6c", 0.0834, 0.9166, 0.7285], ["O", "6c", 0.2509, 0.7491, 0.6498], ["O", "6c", 0.4173, 0.5827, 0.3181], ["O", "12d", 0.057, 0.3954, 0.9616]], "relaxed_in": "r²SCAN", "starting_structure": "a measured one from the Crystallography Open Database"}, "values": {"sites": {"Ba1": {"Vzz_1e21_V_per_m2": -14.2, "asymmetry": 0.0, "isotope": "137Ba", "quadrupole_coupling_size_MHz": 80.8, "highest_NQR_line_MHz": 40.4}, "Ba2": {"Vzz_1e21_V_per_m2": 10.4, "asymmetry": 0.71, "isotope": "137Ba", "quadrupole_coupling_size_MHz": 59.3, "highest_NQR_line_MHz": 32.0}, "Sm1": {"Vzz_1e21_V_per_m2": null}, "Sm2": {"Vzz_1e21_V_per_m2": null}, "Zn": {"Vzz_1e21_V_per_m2": 9.94, "asymmetry": 0.04, "Vzz_axis": "at 86° to its shortest bond (to O)", "isotope": "67Zn", "quadrupole_coupling_size_MHz": 29.3, "highest_NQR_line_MHz": 8.79}, "Pt": {"Vzz_1e21_V_per_m2": null}, "O1": {"Vzz_1e21_V_per_m2": 2.98, "asymmetry": 0.55, "isotope": "17O", "quadrupole_coupling_size_MHz": 1.84, "highest_NQR_line_MHz": 0.525}, "O2": {"Vzz_1e21_V_per_m2": 12.3, "asymmetry": 0.15, "isotope": "17O", "quadrupole_coupling_size_MHz": 7.59, "highest_NQR_line_MHz": 2.27}, "O3": {"Vzz_1e21_V_per_m2": 12.7, "asymmetry": 0.07, "isotope": "17O", "quadrupole_coupling_size_MHz": 7.84, "highest_NQR_line_MHz": 2.35}, "O4": {"Vzz_1e21_V_per_m2": 3.37, "asymmetry": 0.49, "isotope": "17O", "quadrupole_coupling_size_MHz": 2.08, "highest_NQR_line_MHz": 0.599}}}, "ground_state": {"method": "r²SCAN", "program": "our DFT code", "energy_above_hull_meV_per_atom": 0, "magnetic_order_without_4f_moments": "none"}, "notes_on_the_results": {"notes": ["In 10²¹ V/m², Vzz comes out as −27.2 (asymmetry 0.00) at Sm1 and −3.75 (asymmetry 0.53) at Sm2. That isn't given as a value, since the 4f electrons are frozen as a round shell, which leaves out their own gradient.", "In 10²¹ V/m², Vzz comes out as −0.79 (asymmetry 0.00) at Pt. That isn't given as a value, since it's what is left of large parts that cancel, on which our codes have disagreed.", "Among the atoms of Zn, Vzz lies along 6 different directions.", "The remaining notes are on the crystal's structure and ground state.", "The ground state's band edges weren't searched for again with spin–orbit coupling, so its gap with that may be too wide."]}, "run_times": {"this_property": ["Our DFT code, r²SCAN single point with electric field gradients (54 atoms, 96 k-points): 99 s on 16 vCPUs (Intel Xeon)."]}}